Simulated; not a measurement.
{"step": "Al(CH3)2Cl* → Al(CH3)2* + Cl*", "covered_by": "iPr-amd*, 2 in the cell, or 1.1 a nm²", "abbreviations": {"iPr-amd": "N,N'-diisopropylacetamidinate, C8H17N2"}, "face": "θ-CuAl₂(001)", "about": "Part of a network of reactions for the thermal atomic layer deposition of CuAl2 on itself. The slab was cut from the crystal at rev-vdW-DF2's lattice (a = 6.044, c = 4.870 Å), and is 7.1 Å thick, with its lowest 55% of atoms held and Al outermost. In rev-vdW-DF2 it had the lowest surface energy of 29 endings of 9 low-index faces that aren't polar, each in its smallest cell, at chemical potentials midway between those of the film's equilibria with its two neighbouring solids. In rev-vdW-DF2's tests of this slab with Cl, CO and an adatom, a finer k-mesh than the energies' moved an energy of adsorption by up to 0.07 eV (5.8%), a wider cell (where the site was the same) by 0.02 eV (1.8%), and more held layers by 0.10 eV (8.0%), where the percentages are of those energies' mean size. The film is taken to be this form of the crystal, though it may grow in another, or be amorphous.", "method": "Plane-wave PAW DFT in our DFT code. rev-vdW-DF2 made the structures and vibrations, from starts that learned potentials proposed, and r²SCAN+rVV10, optB88-vdW and RPBE are single points on those structures. optB88-vdW is close kin to rev-vdW-DF2, so their agreement shows little. RPBE has no dispersion, so it binds large fragments too weakly, to the slab and to each other. A star marks what is adsorbed. Energies are electronic, with no zero-point energy unless they say so. PET-MAD ran with D3 dispersion. The slab is Al80Cu30, with its lowest 60 atoms held, in a cell of 1.83 nm² by 25 Å, with a dipole correction. Its k-mesh is 2×2 shifted for structures and 3×3 for energies, which are extrapolated from a Gaussian smearing of 0.2 eV. Each energy had a search for lower electronic states. rev-vdW-DF2's also tested for a magnet, and the other methods have spin only where it found one. In a bond or a structure the slab's atoms are marked (s) and the layer's (l), and z is from the slab's highest atom under the layer alone. Atoms count as bonded within 1.22 times the sum of their covalent radii plus 0.1 Å, and hollows of different stacking aren't told apart. Wavenumbers are with the slab held still, so by the reduced mass the stretch of a bond to one of its atoms is too low, by up to about half where that atom is much the lighter. The layer is held still too, so the stretch of a heavy atom's bond to one of its light atoms can be several times too low. The layer's copies are spectators, and whatever the equation names is added to them. Every structure has that same count, which stay whole on the slab but are arranged anew, and its energy is taken against the layer alone, as its own search arranged it, which needn't be the lowest way. What is added can squeeze the spectators into the rest of a small cell, which can cost more than on a wide face at this coverage. Only a metal atom that is added, bare or in a complex, may bond to spectators, and not if one of its ligands is their like. Any other bond to one counts as another species, and so as another step. Whether such a layer would form, or last at a process's temperature, isn't tested here. Each reactant and product is at its lowest found, in a cell of its own with the whole layer. But Al(CH3)2Cl* was sought by landing the free molecule, so a lower form may lie behind a barrier. A path may pass through such a form, and the values still count from the given one.", "the_layer_alone_in_rev-vdW-DF2": {"copies_by_their_bonds": {"N to 1 Al (×2)": 2}}, "search": "The learned potential PET-MAD began 18 scans and 40 guesses with the bonds half made, tried tops in 64 further arrangements of the spectators, and refined the lowest. DFT tried 3 of its lowest paths, and a lower one may exist. Moves between sites, of the spectators too, are taken to be faster than the step.", "known_errors": ["Against 15 barriers of small molecules on Ru, Rh, Ir and NiAl, derived from measurements (three are those of functionals that match molecular beams, one of them RPBE), the mean absolute error was 0.41 eV (46% of the mean size) in rev-vdW-DF2, 0.50 (55%) in r²SCAN+rVV10, 0.35 (39%) in optB88-vdW and 0.16 (18%) in RPBE. On average rev-vdW-DF2 put the 7 from the gas 0.56 eV (77%) too low, the 5 splittings on the surface 0.29 eV (31%) too low and the 3 recombinations 0.28 eV (22%) too high. In rev-vdW-DF2, 29 differences between them of over 0.2 eV (0.87 on average) were 58% off, and 86% had the right sign. So rev-vdW-DF2 missed our pass mark (0.2 eV and 25%, with differences under 50% off and 85% right in sign). RPBE met it. Trends between faces are barely tested. No measured case had a halogen, a precursor or a large ligand, or was on Mo or a silicide.", "In all 26 whole reactions that were checked against tabulated enthalpies (of metal halides, carbonyls and RuO₄), all four methods put the way from the gaseous precursor to the film too far uphill, by a mean 1.6 to 1.9 eV a molecule (47% to 57% of the mean size). Their spread doesn't show this error, and how it's shared among the steps is unknown.", "That check is of clean faces. Among spectators only two values were checked, water's binding among O on Ru and CO's barrier to burning among O on Rh (with 0.44 of a layer, against the measured 0.5), and the mean absolute error was 0.18 eV (20% of the mean size) in rev-vdW-DF2, 0.33 (37%) in r²SCAN+rVV10, 0.18 (21%) in optB88-vdW and 0.27 (30%) in RPBE. These are too few for a pass.", "A lower arrangement may exist. A fragment that is no step's reactant has seldom had such a start.", "Of 161 random states and tops on covered faces, a search twice as long from another seed found one lower by over 0.1 eV for 29 (18%), by 1.12 eV at most, and only a higher one for 25. It found one for 1 of the 2 that had none.", "In 14 random cases with no spin in the narrower cells, VASP's r²SCAN+rVV10 gave the saddles' heights over their two ends within 0.008 eV of this program's on average (1.0% of their mean size), and 0.04 eV at worst."], "outcome": "The top is a saddle that was converged on DFT's forces, with a negative curvature along its mode. DFT relaxations from its two sides gave the structures before and after it. Those could stop at 0.05 eV/Å, so either may be a shelf and no true minimum.", "top_above_the_reactants_eV": {"covered": {"rev-vdW-DF2": 0.24, "r²SCAN+rVV10": 0.38, "optB88-vdW": 0.22, "RPBE": 0.22, "range": "0.16 eV, 60% of their mean size (0.16 eV without RPBE)"}, "clean": {"rev-vdW-DF2": 0.41, "r²SCAN+rVV10": 0.51, "optB88-vdW": 0.42, "RPBE": 0.37}}, "top_above_the_free_molecule_eV": {"covered": {"rev-vdW-DF2": -1.12, "r²SCAN+rVV10": -1.11, "optB88-vdW": -1.27, "RPBE": 0.09, "range": "1.36 eV, 152% of their mean size (0.16 eV without RPBE)", "signs": "differ, but only by RPBE's"}, "clean": {"rev-vdW-DF2": -0.92, "r²SCAN+rVV10": -0.94, "optB88-vdW": -0.97, "RPBE": -0.2}}, "rise_of_the_top_from_the_clean_face_eV": {"rev-vdW-DF2": -0.2, "r²SCAN+rVV10": -0.17, "optB88-vdW": -0.3, "RPBE": 0.3, "range": "0.60 eV, 247% of their mean size (0.13 eV without RPBE)", "signs": "differ, but only by RPBE's"}, "entrance": "PET-MAD pressed the molecule through the layer onto the slab and lifted it off in several ways, and DFT relaxed only the highest point of the lowest one or two, with the height of its centre held and springs that keep its bonds from stretching far, which can raise it. A point whose layer then moved by over 0.8 Å is passed over, so the easiest way in may be lower. It lay 4.3 Å from the slab, and at -0.31 eV against the free molecule in rev-vdW-DF2. So no clear barrier over the gas was seen, but the potential may hide one further in. The layer moved by up to 0.6 Å in that relaxation, so a point further in may lie higher.", "rates": {"about": "By transition-state theory, at kT/h over the highest in free energy of the top and the two sides, with no tunnelling, diffusion or count of equivalent paths. Where two fragments meet, a constant is per site, and is to be multiplied by both coverages. The adsorbate's atoms vibrate harmonically on a rigid slab, with imaginary modes and those under 50 cm⁻¹ raised to that, which understates the entropy of what is loosely bound. They leave out the layer's own vibrations and the entropy of its arrangements. The products apart have no energy here, so no rise to them is counted.", "°C": [200, 300, 400], "forward": {"rev-vdW-DF2_zero_point_change_to_the_top_eV": -0.02, "rev-vdW-DF2_prefactor_over_the_top_at_300_°C_per_s": "5.5e+12", "log10_rate_constant_per_s": {"rev-vdW-DF2": [10.4, 10.8, 11.1], "r²SCAN+rVV10": [8.9, 9.6, 10.1], "optB88-vdW": [10.6, 11.0, 11.3], "RPBE": [10.5, 10.9, 11.2], "range": [1.7, 1.4, 1.2], "range_without_RPBE": [1.7, 1.4, 1.2]}}, "from_the_gas": {"about": "Of an ideal gas that is trapped at every collision, and then either leaves or takes this step, on 15 sites a nm². It assumes a free way to where the path begins, which may be a ready hole in the layer, so the real chance may be orders of magnitude lower.", "collisions_per_site_and_s_at_10_Pa": [8400.0, 7600.0, 7000.0], "log10_chance_per_collision_if_the_way_in_is_free": {"rev-vdW-DF2": [0.0, 0.0, 0.0], "r²SCAN+rVV10": [0.0, 0.0, 0.0], "optB88-vdW": [0.0, 0.0, 0.0], "RPBE": [-6.0, -5.6, -5.3], "range": [6.0, 5.6, 5.3], "range_without_RPBE": [0.0, 0.0, 0.0]}}}, "in_rev-vdW-DF2": {"apart": {"Al(CH3)2Cl*": "Al to 2 Al; Cl to 1 Al", "Al(CH3)2*": "Al to 4 Al and 1 Cu"}, "along_the_path": {"before": {"eV_against_the_top_on_the_structures_mesh": -0.29, "parting_Al1–Cl10_Å": 2.33, "bonded": "Al to 2 Al; Cl to 1 Al"}, "top": {"eV_against_the_top_on_the_structures_mesh": 0.0, "parting_Al1–Cl10_Å": 3.1, "bonded": "Al to 3 Al; Cl to 1 Al"}, "after": {"eV_against_the_top_on_the_structures_mesh": -0.01, "parting_Al1–Cl10_Å": 3.6, "bonded": "Al to 3 Al; Cl to 1 Al"}}, "at_the_top": {"bonds_to_the_slab_Å": {"Al1–Al(s)": [2.81, 2.83, 2.88], "Cl10–Al(s)": [2.25]}, "own_bonds_Å": {"Al1–C2": 1.98, "Al1–C6": 2.0}, "bader_charge_e": -0.76, "bader_charges_e": {"Al1": 1.55, "C2": -0.69, "C6": -0.7, "Cl10": -0.85}, "work_function_eV": {"the_layer_alone": 2.96, "with_it": 3.31}, "wavenumbers_cm-1": "67i 49 61 73 79 98 116 119 125 153 201 248 533 573 601 632 638 697 1141 1147 1384 1390 1391 1408 2906 2927 2980 2996 2997 3051", "to_the_nearest_spectators_Å": ["H5–C(l) 2.62", "Cl10–H(l) 4.03"], "structure_Å": "Al1 0.00 0.00 1.98; C2 -0.47 -1.41 3.30; H3 0.44 -1.82 3.74; H4 -1.06 -0.95 4.11; H5 -1.06 -2.23 2.87; C6 0.72 1.70 2.74; H7 0.74 1.57 3.84; H8 1.75 1.95 2.42; H9 0.08 2.57 2.51; Cl10 2.89 -1.09 2.15; Al(s) 0.18 -1.64 -0.37; Al(s) -1.88 0.50 -0.04; Al(s) 1.11 0.92 -0.45; Al(s) 3.35 -1.29 -0.05; C(l) -3.56 -2.92 2.52; H(l) 3.33 -4.90 3.40"}}, "notes": ["Some of the clean face's values are from a cell of another width."], "run_times": ["a search for a fragment's layers with the learned potential PET-MAD (245 atoms): 4,345 s on 16 vCPUs (AMD EPYC).", "anneals by molecular dynamics, and relaxations with a learned potential, and not DFT (164 atoms): 120 s on one shared H100.", "relaxations with a learned potential, and not DFT (164 atoms): 2 s on one shared H100.", "rev-vdW-DF2 relaxation of a slab in our DFT code, 5 runs (164 atoms): 231 to 304 s each on 16 vCPUs (AMD EPYC).", "rev-vdW-DF2 single point on a slab in our DFT code, with a search for lower electronic states, 4 runs (164 to 174 atoms): 42 to 429 s each on 16 vCPUs (AMD EPYC, Intel Xeon).", "a search for a fragment's poses with the learned potential PET-MAD (120 atoms): 1,114 s on 16 vCPUs (AMD EPYC).", "a search for a step's saddles with the learned potential PET-MAD, 2 runs (120 to 174 atoms): 905 to 1,847 s each on 16 vCPUs (AMD EPYC).", "a search for a fragment's poses among spectators with the learned potential PET-MAD (174 atoms): 2,910 s on 16 vCPUs (AMD EPYC).", "rev-vdW-DF2 search for a saddle and its ends in our DFT code, with the learned potential PET-MAD choosing the steps (174 atoms): 2,017 s on 16 vCPUs (AMD EPYC).", "r²SCAN+rVV10 single point on a slab in our DFT code, with a search for lower electronic states, 2 runs (164 to 174 atoms): 453 to 736 s each on 16 vCPUs (Intel Xeon).", "optB88-vdW single point on a slab in our DFT code, with a search for lower electronic states, 2 runs (164 to 174 atoms): 101 to 179 s each on 16 vCPUs (Intel Xeon).", "RPBE single point on a slab in our DFT code, with a search for lower electronic states, 2 runs (164 to 174 atoms): 65 s each on 16 vCPUs (AMD EPYC).", "rev-vdW-DF2 force constants of an adsorbate by finite differences in our DFT code, 2 runs (174 atoms): 1,007 to 1,201 s each on 16 vCPUs (AMD EPYC)."]}